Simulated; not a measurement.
{"formula": "CaLaBiTe", "space_group": "R3m", "property": "electric field gradients and quadrupole couplings", "method": {"name": "r²SCAN+rVV10", "program": "dft", "known_error": "In our tests on 74 crystals, 83 quadrupole couplings of various elements lay typically 10% from the measured ones, and within 25% four times in five, though small ones can be far off."}, "notes": ["The gradients are for atoms at rest. Vzz is the tensor's principal value of largest size. A coupling is the size of eQVzz/h, for the isotope's tabulated quadrupole moment Q (Stone, IAEA, INDC(NDS)-0833, 2021, and for Bi arXiv:2503.19488). The gradients are calculated with harder PAW data than usual, which can change the gradients at elements other than Bi by about a tenth.", "Spin–orbit coupling is left out, which can move the gradients at and beside Bi and Te. In our tests it moved some heavy elements' by next to nothing, and Bi's in Bi₂Se₃ by over half.", "The remaining notes are on the crystal's structure and ground state.", "The ground state's two gaps alone don't show whether spin–orbit coupling has inverted the bands.", "Without spin–orbit coupling, the gap in r²SCAN+rVV10 of a compound of Pb, Bi or Po can be far wider than the real one, as it is in PbTe and Bi₂Te₃.", "With spin–orbit coupling a gap in r²SCAN+rVV10 is usually too narrow, unless the bands are inverted, so it needn't be nearer the real one than the gap without."], "structure": {"cell": {"a": 4.63, "c": 22.344}, "sites": [["Ca", "3a", 0, 0, 0], ["La", "3a", 0, 0, 0.4948], ["Bi", "3a", 0, 0, 0.7472], ["Te", "3a", 0, 0, 0.2498]], "relaxed_in": "r²SCAN+rVV10", "starting_structure": "a calculated one from the Alexandria database"}, "values": {"sites": {"Ca": {"Vzz_1e21_V_per_m2": 0.134, "asymmetry": 0.0, "isotope": "43Ca", "quadrupole_coupling_size_MHz": 0.132, "highest_NQR_line_MHz": 0.028}, "La": {"Vzz_1e21_V_per_m2": 0.96, "asymmetry": 0.0, "isotope": "139La", "quadrupole_coupling_size_MHz": 4.79, "highest_NQR_line_MHz": 1.03}, "Bi": {"Vzz_1e21_V_per_m2": 6.34, "asymmetry": 0.0, "Vzz_axis": "along c", "isotope": "209Bi", "quadrupole_coupling_size_MHz": 64.7, "highest_NQR_line_MHz": 10.8}, "Te": {"Vzz_1e21_V_per_m2": -3.19, "asymmetry": 0.0}}}, "ground_state": {"method": "r²SCAN+rVV10", "program": "dft", "energy_above_hull_meV_per_atom": 68, "magnetic_order": "none"}, "notes_on_the_results": {"notes": ["By Löwdin's projections, Bi's p orbital along the axis of Vzz holds 1.35 electrons, and the two across it 1.35 each on average. These counts move charge from anions to cations, so they compare only between sites with like neighbours, and to about 0.03 electron. In our tests an imbalance of under 0.2 electron followed the gradient poorly."]}, "run_times": {"this_property": ["r²SCAN+rVV10 single point with electric field gradients (4 atoms, 256 k-points, 800 eV cutoff): 28 s on 4 vCPUs (AMD EPYC).", "r²SCAN+rVV10 single point (4 atoms, 256 k-points): 14 s on 4 vCPUs (AMD EPYC).", "Together these used 2.8 vCPU-minutes."]}}